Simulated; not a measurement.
{"formula": "BaSnV2O8", "space_group": "P-3", "property": "band gap under pressure", "method": {"name": "r²SCAN, from cells of slightly less and more volume with the shape and atoms relaxed, at 0 K", "program": "dft", "known_error": "In our tests of r²SCAN on nine mostly stiff crystals without moments, the gap's dE/d ln V was on average 1.0 eV from the measured one and its dE/dP 7 meV per GPa, though a soft crystal's error per GPa can be many times that."}, "notes": ["The slopes leave out spin–orbit coupling, which can change them.", "The remaining notes are on the crystal's structure and ground state.", "In our tests on thirteen oxides of pentavalent V, the gap in r²SCAN was from 13% narrower than the measured one to 30% wider, and more often wider."], "caution": "Some of these results are doubtful; see the notes after them.", "structure": {"cell": {"a": 5.385, "c": 7.417}, "sites": [["Ba", "1a", 0, 0, 0], ["Sn", "1b", 0, 0, 0.5], ["V", "2d", "1/3", "2/3", 0.261], ["O", "2d", "1/3", "2/3", 0.0391], ["O", "6g", 0.0779, 0.3257, 0.3277]], "relaxed_in": "r²SCAN", "starting_structure": "a calculated one from the Alexandria database"}, "values": {"gap_slope_with_pressure_meV_per_GPa": -15.8, "gap_slope_with_log_volume_eV": 0.4, "least_direct_gap_slope_with_log_volume_eV": -1.48, "hydrostatic_bulk_modulus_GPa": 25.3}, "ground_state": {"method": "r²SCAN", "program": "dft", "energy_above_hull_meV_per_atom": 9, "band_gap_eV": 3.78, "band_gap_with_spin_orbit_eV": 3.78, "magnetic_order": "none"}, "notes_on_the_results": {"notes": ["With 2% less and more volume (steps of 0.02 in ln V), and the shape and atoms relaxed, the pressure changes by +0.54 and −0.47 GPa, which is a bulk modulus of 25.3 GPa. Each 1% of volume changes a by 0.52% and c by −0.04%.", "The r²SCAN gap changes by −9 meV when squeezed and by +7 meV when stretched, so dE/d ln V is 0.40 eV and dE/dP is −15.8 meV per GPa.", "The least direct gap changes by +27 meV when squeezed and by −32 meV when stretched, so its dE/d ln V is −1.48 eV and its dE/dP is 58.3 meV per GPa.", "A slope of under 1 eV in the volume is within the method's error, so even its sign is unsure.", "The remaining notes are on the crystal's structure and ground state.", "The crystal lies 9 meV per atom above another structure of this formula, one from our own calculations in space group C2/m."]}, "run_times": {"this_property": ["r²SCAN relaxation in a fixed cell, 5 runs (12 atoms, 192 k-points): from 11 s (2 steps) to 14 s (5 steps) on 16 vCPUs, summing to 65 s.", "r²SCAN single point with band energies, 3 runs (12 atoms, 48 k-points): from 11 s (bands at 50 k-points) to 12 s (bands at 40 k-points) on 4 vCPUs (AMD EPYC), summing to 35 s.", "Together these used 20 vCPU-minutes."]}}